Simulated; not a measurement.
{"step": "HCOOH* → COOH* + H*", "covered_by": "I*, 6 in the cell, or 5.4 a nm²", "face": "Mo(321)", "about": "Part of a network of reactions for the thermal atomic layer deposition of Mo on itself. The slab was cut from the crystal at rev-vdW-DF2's lattice (a = 3.149 Å), and is 8.2 Å thick, with its lowest 45% of atoms held. It has narrow (110) terraces, between close-packed steps. In rev-vdW-DF2's tests of this slab with Cl, CO and an adatom, a finer k-mesh than the energies' moved an energy of adsorption by up to 0.02 eV (0.9%), a wider cell (where the site was the same) by 0.010 eV (0.5%), and more held layers by 0.007 eV (0.4%), where the percentages are of those energies' mean size.", "method": "Plane-wave PAW DFT in our DFT code. rev-vdW-DF2 made the structures and vibrations, from starts that learned potentials proposed, and r²SCAN+rVV10, optB88-vdW and RPBE are single points on those structures. optB88-vdW is close kin to rev-vdW-DF2, so their agreement shows little. RPBE has no dispersion, so it binds large fragments too weakly, to the slab and to each other. A star marks what is adsorbed. Energies are electronic, with no zero-point energy unless they say so. PET-MAD ran with D3 dispersion. The slab is Mo66, with its lowest 30 atoms held, in a cell of 1.11 nm² by 25 Å, with a dipole correction. Its k-mesh is 2×2 shifted for structures and 3×3 for energies, which are extrapolated from a Gaussian smearing of 0.2 eV. Each energy had a search for lower electronic states. rev-vdW-DF2's also tested for a magnet, and the other methods have spin only where it found one. In a bond or a structure the slab's atoms are marked (s) and the layer's (l), and z is from the slab's highest atom under the layer alone. Atoms count as bonded within 1.22 times the sum of their covalent radii plus 0.1 Å, and hollows of different stacking aren't told apart. Wavenumbers are with the slab held still, so by the reduced mass the stretch of a bond to one of its atoms is too low, by up to about half where that atom is much the lighter. The layer is held still too, so the stretch of a heavy atom's bond to one of its light atoms can be several times too low. The layer's copies are spectators, and whatever the equation names is added to them. Every structure has that same count, which stay whole on the slab but are arranged anew, and its energy is taken against the layer alone, as its own search arranged it, which needn't be the lowest way. What is added can squeeze the spectators into the rest of a small cell, which can cost more than on a wide face at this coverage. Only a metal atom that is added, bare or in a complex, may bond to spectators, and not if one of its ligands is their like. Any other bond to one counts as another species, and so as another step. Whether such a layer would form, or last at a process's temperature, isn't tested here. Each reactant and product is at its lowest found, in a cell of its own with the whole layer.", "the_layer_alone_in_rev-vdW-DF2": {"copies_by_their_bonds": {"I to 3 Mo": 3, "I to 2 Mo": 3}}, "search": "The learned potential PET-MAD began 18 scans and 40 guesses with the bonds half made, tried tops in 64 further arrangements of the spectators, and refined the lowest. DFT tried 3 of its lowest paths, and a lower one may exist. Moves between sites, of the spectators too, are taken to be faster than the step.", "known_errors": ["Against 15 barriers of small molecules on Ru, Rh, Ir and NiAl, derived from measurements (three are those of functionals that match molecular beams, one of them RPBE), the mean absolute error was 0.41 eV (46% of the mean size) in rev-vdW-DF2, 0.50 (55%) in r²SCAN+rVV10, 0.35 (39%) in optB88-vdW and 0.16 (18%) in RPBE. On average rev-vdW-DF2 put the 7 from the gas 0.56 eV (77%) too low, the 5 splittings on the surface 0.29 eV (31%) too low and the 3 recombinations 0.28 eV (22%) too high. In rev-vdW-DF2, 29 differences between them of over 0.2 eV (0.87 on average) were 58% off, and 86% had the right sign. So rev-vdW-DF2 missed our pass mark (0.2 eV and 25%, with differences under 50% off and 85% right in sign). RPBE met it. Trends between faces are barely tested. No measured case had a halogen, a precursor or a large ligand, or was on Mo or a silicide.", "That check is of clean faces. Among spectators only two values were checked, water's binding among O on Ru and CO's barrier to burning among O on Rh (with 0.44 of a layer, against the measured 0.5), and the mean absolute error was 0.18 eV (20% of the mean size) in rev-vdW-DF2, 0.33 (37%) in r²SCAN+rVV10, 0.18 (21%) in optB88-vdW and 0.27 (30%) in RPBE. These are too few for a pass.", "A lower arrangement may exist. A fragment that is no step's reactant has seldom had such a start.", "Of 161 random states and tops on covered faces, a search twice as long from another seed found one lower by over 0.1 eV for 29 (18%), by 1.12 eV at most, and only a higher one for 25. It found one for 1 of the 2 that had none.", "In 14 random cases with no spin in the narrower cells, VASP's r²SCAN+rVV10 gave the saddles' heights over their two ends within 0.008 eV of this program's on average (1.0% of their mean size), and 0.04 eV at worst."], "outcome": "On the lowest proposed path DFT found no saddle, and its start relaxed straight to the products. The top is no stationary point: DFT relaxed it with its reacting coordinates held where PET-MAD's path was highest, and with springs on any other bond within the adsorbate that was about to part.", "top_above_the_reactants_eV": {"covered": {"rev-vdW-DF2": 0.23, "r²SCAN+rVV10": 0.33, "optB88-vdW": 0.28, "RPBE": 0.07, "range": "0.26 eV, 114% of their mean size (0.10 eV without RPBE)"}, "clean": {"rev-vdW-DF2": 0.31, "r²SCAN+rVV10": 0.3, "optB88-vdW": 0.37, "RPBE": 0.45}}, "top_above_the_free_molecule_eV": {"covered": {"rev-vdW-DF2": -0.29, "r²SCAN+rVV10": -0.48, "optB88-vdW": -0.22, "RPBE": 0.83, "range": "1.31 eV, 288% of their mean size (0.26 eV without RPBE)", "signs": "differ, but only by RPBE's"}, "clean": {"rev-vdW-DF2": -1.45, "r²SCAN+rVV10": -1.75, "optB88-vdW": -1.39, "RPBE": -0.62}}, "top_above_the_products_eV": {"covered": {"rev-vdW-DF2": 0.83, "r²SCAN+rVV10": 0.94, "optB88-vdW": 0.82, "RPBE": 0.74, "range": "0.20 eV, 24% of their mean size (0.12 eV without RPBE)"}, "clean": {"rev-vdW-DF2": 0.91, "r²SCAN+rVV10": 0.98, "optB88-vdW": 0.95, "RPBE": 0.98}}, "reaction_energy_eV": {"covered": {"rev-vdW-DF2": -0.6, "r²SCAN+rVV10": -0.62, "optB88-vdW": -0.54, "RPBE": -0.68, "range": "0.14 eV, 23% of their mean size (0.08 eV without RPBE)", "signs": "agree"}, "clean": {"rev-vdW-DF2": -0.6, "r²SCAN+rVV10": -0.69, "optB88-vdW": -0.58, "RPBE": -0.54}}, "rates": {"about": "By transition-state theory, at kT/h over the highest in free energy of the top and the two sides, with no tunnelling, diffusion or count of equivalent paths. Where two fragments meet, a constant is per site, and is to be multiplied by both coverages. The adsorbate's atoms vibrate harmonically on a rigid slab, with imaginary modes and those under 50 cm⁻¹ raised to that, which understates the entropy of what is loosely bound. They leave out the layer's own vibrations and the entropy of its arrangements.", "°C": [200, 300, 400], "forward": {"rev-vdW-DF2_zero_point_change_to_the_top_eV": -0.09, "rev-vdW-DF2_prefactor_over_the_top_at_300_°C_per_s": "7.2e+12", "log10_rate_constant_per_s": {"rev-vdW-DF2": [11.3, 11.6, 11.8], "r²SCAN+rVV10": [10.3, 10.8, 11.1], "optB88-vdW": [10.8, 11.2, 11.4], "RPBE": [13.0, 13.0, 13.0], "range": [2.7, 2.2, 1.9], "range_without_RPBE": [1.0, 0.8, 0.7]}}, "backward": {"rev-vdW-DF2_zero_point_change_to_the_top_eV": -0.02, "rev-vdW-DF2_prefactor_over_the_top_at_300_°C_per_s": "7.6e+12", "log10_rate_constant_per_s": {"rev-vdW-DF2": [4.2, 5.8, 6.8], "r²SCAN+rVV10": [3.0, 4.8, 6.0], "optB88-vdW": [4.3, 5.9, 6.9], "RPBE": [5.1, 6.5, 7.5], "range": [2.1, 1.7, 1.5], "range_without_RPBE": [1.3, 1.1, 0.9]}}, "from_the_gas": {"about": "Of an ideal gas that is trapped at every collision, and then either leaves or takes this step, on 15 sites a nm². It assumes a free way to where the path begins, which may be a ready hole in the layer, so the real chance may be orders of magnitude lower.", "collisions_per_site_and_s_at_10_Pa": [12000.0, 11000.0, 10000.0], "log10_chance_per_collision_if_the_way_in_is_free": {"rev-vdW-DF2": [-1.1, -1.7, -2.1], "r²SCAN+rVV10": [0.0, -0.3, -0.8], "optB88-vdW": [-1.9, -2.4, -2.7], "RPBE": [-13.1, -11.6, -10.5], "range": [13.1, 11.3, 9.7], "range_without_RPBE": [1.9, 2.1, 1.9]}}}, "in_rev-vdW-DF2": {"apart": {"HCOOH*": "O to 3 Mo; C to 3 Mo; O to 1 Mo", "H*": "H to 3 Mo", "COOH*": "O to 2 Mo; C to 2 Mo"}, "along_the_path": {"top": {"eV_against_the_top_on_the_structures_mesh": 0.0, "parting_C2–H3_Å": 1.36, "bonded": "O to 2 Mo; C to 2 Mo; H to 1 Mo"}, "after": {"eV_against_the_top_on_the_structures_mesh": -0.81, "parting_C2–H3_Å": 2.73, "bonded": "O to 2 Mo; C to 3 Mo; H to 3 Mo"}}, "at_the_top": {"bonds_to_the_slab_Å": {"O1–Mo(s)": [2.17, 2.23], "C2–Mo(s)": [2.16, 2.62], "H3–Mo(s)": [1.85]}, "own_bonds_Å": {"O1–C2": 1.35, "C2–H3": 1.36, "C2–O4": 1.35, "O4–H5": 0.98}, "bader_charge_e": -0.82, "bader_charges_e": {"O1": -1.11, "C2": 0.88, "H3": -0.08, "O4": -1.08, "H5": 0.56}, "work_function_eV": {"the_layer_alone": 4.39, "with_it": 4.63}, "wavenumbers_cm-1": "199i 143 178 292 311 397 549 562 726 861 995 1141 1255 1621 3458", "to_the_nearest_spectators_Å": ["H5–I(l) 2.85", "O1–I(l) 3.26", "O1–I(l) 3.33"], "structure_Å": "O1 0.00 0.00 1.61; C2 -0.82 -1.02 1.28; H3 -2.02 -0.49 0.92; O4 -1.03 -1.84 2.33; H5 -1.64 -2.56 2.06; Mo(s) -0.43 1.56 0.08; Mo(s) 1.46 -0.52 0.09; Mo(s) -1.44 -0.92 -0.79; I(l) -3.33 -4.84 2.41; I(l) -1.93 2.47 2.49; I(l) 2.66 -1.82 2.46"}}, "notes": ["In RPBE the reactant lies above the free molecule at this structure, so barriers and rates from that state mean little there."], "doubts": ["The barrier to getting through the layer from the gas has no estimate here, and may be what limits this step."], "notes_on_the_results": {"doubts": ["Another path has a saddle in rev-vdW-DF2, at +0.22 eV from this top."]}, "run_times": ["a search for a fragment's layers with the learned potential PET-MAD (78 atoms): 1,413 s on 16 vCPUs (AMD EPYC).", "anneals by molecular dynamics, and relaxations with a learned potential, and not DFT (72 atoms): 88 s on one shared H100.", "relaxations with a learned potential, and not DFT (72 atoms): 1 s on one shared H100.", "rev-vdW-DF2 relaxation of a slab in our DFT code, 5 runs (72 atoms): 57 to 113 s each on 16 vCPUs (AMD EPYC).", "rev-vdW-DF2 single point on a slab in our DFT code, with a search for lower electronic states, 3 runs (72 to 77 atoms): 29 to 507 s each on 16 vCPUs (AMD EPYC, Intel Xeon).", "a search for a fragment's poses with the learned potential PET-MAD (71 atoms): 361 s on 16 vCPUs (Intel Xeon).", "a search for a step's saddles with the learned potential PET-MAD, 2 runs (71 to 77 atoms): 384 to 1,103 s each on 16 vCPUs (AMD EPYC).", "a search for a fragment's poses among spectators with the learned potential PET-MAD (77 atoms): 378 s on 16 vCPUs (AMD EPYC).", "rev-vdW-DF2 search for a saddle and its ends in our DFT code, with the learned potential PET-MAD choosing the steps (77 atoms): 1,486 s on 16 vCPUs (AMD EPYC).", "r²SCAN+rVV10 single point on a slab in our DFT code, with a search for lower electronic states, 2 runs (72 to 77 atoms): 238 to 388 s each on 16 vCPUs (AMD EPYC, Intel Xeon).", "optB88-vdW single point on a slab in our DFT code, with a search for lower electronic states, 2 runs (72 to 77 atoms): 70 to 90 s each on 16 vCPUs (AMD EPYC).", "RPBE single point on a slab in our DFT code, with a search for lower electronic states, 2 runs (72 to 77 atoms): 47 to 70 s each on 16 vCPUs (AMD EPYC).", "rev-vdW-DF2 force constants of an adsorbate by finite differences in our DFT code (77 atoms): 1,128 s on 16 vCPUs (Intel Xeon)."]}